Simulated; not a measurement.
{"formula": "FeInAlF6", "space_group": "C2", "property": "a calculation that gave no result", "of": {"calculation": "piezoelectricity"}, "method": {"name": "piezoelectricity, for the crystal as relaxed in r²SCAN+U (U = 2.5 eV on Fe)", "program": "dft"}, "notes": ["Perturbation theory here doesn't take r²SCAN+U with spin. So this calculation moves atoms for the vibrations and the Born charges, and takes the electronic permittivity from HSE06, or failing that from PBEsol. It also repeats the whole in PBEsol, for comparison.", "The remaining notes are on the crystal's structure and ground state.", "The crystal's structure is within 0.1 Å of space group P312.", "In our tests on five chlorides and bromides, the gap in r²SCAN with a U was up to 1.5 eV too narrow. We have tested no fluoride, whose gap may be several eV too narrow.", "r²SCAN+U can choose the wrong magnetic order, or give one to a crystal that really has none.", "With a U, an order of the d orbitals can distort a crystal far more than it really does."], "caution": "The crystal's structure or ground state is in some doubt; see the notes after the results.", "structure": {"cell": {"a": 5.262, "b": 9.136, "c": 5.896, "beta": 90.12}, "sites": [["Fe", "2a", 0, 0, 0], ["In", "2b", 0, 0.6645, 0.5], ["Al", "2a", 0, 0.3332, 0], ["F", "4c", 0.1213, 0.1843, 0.8263], ["F", "4c", 0.1562, 0.4676, 0.8233], ["F", "4c", 0.212, 0.8442, 0.8296]], "relaxed_in": "r²SCAN+U (U = 2.5 eV on Fe)", "starting_structure": "a calculated one from the Alexandria database"}, "ground_state": {"method": "r²SCAN+U", "program": "dft", "energy_above_hull_meV_per_atom": 55, "magnetic_order": "ferromagnetic", "kind_of_order_is_decided_in_this_method": false}, "notes_on_the_results": {"notes": ["Under a small strain the magnetic atoms' orbitals changed their filling, so the response couldn't be followed.", "The remaining notes are on the crystal's structure and ground state.", "The crystal's relaxation began in space group P312 with 9 atoms in the primitive cell, and didn't keep that symmetry.", "The magnetic order is undecided, since the lowest states are too close to rank with confidence.", "The gap depends on the order: in r²SCAN+U and on the same k-points, another state, with opposed spins and no net moment, has a gap that is 0.06 eV wider."]}, "run_times": {"this_calculation": ["r²SCAN+U finite-difference Γ-point phonons with their ground state (9 atoms, 60 k-points, spin-polarised): 95 s on 16 vCPUs (AMD EPYC).", "r²SCAN+U single point with Berry-phase polarisation, 34 runs (9 atoms, spin-polarised): from 12 s (100 k-points) to 59 s (5×5×5 k-mesh) on 4 vCPUs (AMD EPYC), summing to 20 min.", "HSE06 single point (9 atoms, 3×3×3 k-mesh, spin-polarised): 90 s on 16 vCPUs (AMD EPYC).", "HSE06 DFPT permittivity and Born charges with their ground state (9 atoms, 3×3×3 k-mesh, further k-points of its own for the field's response, spin-polarised): 2.4 min on 16 vCPUs (AMD EPYC).", "Together these used 2.8 vCPU-hours."]}}